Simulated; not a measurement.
{"formula": "Sr3Sc2O6", "space_group": "I4/mmm", "property": "pair of antisites", "of": {"defect": "Sc and Sr on each other's sites", "charge": 0}, "method": {"name": "r²SCAN supercell, relaxed in a fixed cell", "program": "dft", "known_error": "It wasn't checked against measurement; in our tests larger cells changed it by up to 0.52 eV, and may change it by more where the two atoms aren't neighbours or leave their sites."}, "notes": ["Two nearby atoms of unlike elements, from among Sc and Sr, were exchanged in a supercell of 99 atoms that repeats every 12.2 Å, and all atoms were relaxed in the fixed cell.", "Only the neutral defect was calculated, though in a crystal with a gap a charged one may cost less.", "An element's sites are numbered in the order in which the structure lists them.", "The remaining notes are on the crystal's structure and ground state.", "The gap in r²SCAN is typically 20 to 30% too narrow, by our tests."], "structure": {"cell": {"a": 4.056, "c": 20.066}, "sites": [["Sr", "2a", 0, 0, 0], ["Sr", "4e", 0, 0, 0.1811], ["Sc", "4e", 0, 0, 0.3986], ["O", "4e", 0, 0, 0.3013], ["O", "8g", 0, 0.5, 0.0826]], "relaxed_in": "r²SCAN", "starting_structure": "a calculated one, made by putting other elements into a structure from the Materials Project or the Crystallography Open Database and relaxing it with the learned potential PET-OMat"}, "values": {"energy_to_exchange_two_nearby_atoms_eV": 2.34}, "ground_state": {"method": "r²SCAN", "program": "dft", "energy_above_hull_meV_per_atom": 35, "magnetic_order": "none"}, "notes_on_the_results": {"notes": ["The cheapest pair is Sc–Sr1 (3.52 Å), whose exchange takes 2.34 eV.", "The mean distance to the atoms that were nearest to each site goes from 2.04 to 2.37 Å with Sr on Sc's site (5 O) and from 2.62 to 2.50 Å with Sc on Sr1's site (8 O, which end at 2.11 to 3.47 Å). Those atoms are each site's nearest before the swap, and needn't be so afterwards. The distances that shorten by 0.4 Å or more, to under 3.6 Å, are 4 O–Sc from 2.62 to 2.14 Å, 3 O–Sr from 2.85 to 2.43 Å, 2 O–Sc from 4.21 to 3.14 Å, 2 O–O from 4.38 to 3.14 Å and 2 O–O from 4.06 to 3.58 Å. In all, 4 O move by 0.8 to 1.2 Å.", "The crystal's gap in r²SCAN is 3.03 eV, and the swap leaves no level deep in it, and no free electrons or holes.", "A learned potential (PET-OMat) gave DFT its first guesses. It also pushed the atoms around this pair to look for other minima, and the lowest that it reached in that way led DFT to a higher form. Also relaxed: Sc–Sr1 (3.52 Å) from a pushed guess, 0.27 eV higher; Sc–Sr2 (3.28 Å) from its first guess, 0.44 eV higher; Sc–Sr2 (3.28 Å) from a pushed guess, 0.66 eV higher."]}, "run_times": {"this_property": ["The learned potential PET-OMat, relaxations of a supercell with an antisite pair (99 atoms, 2 defect positions): 95 s on 16 vCPUs (AMD EPYC).", "r²SCAN relaxation in a fixed cell, 5 runs (99 atoms, 9 k-points): from 49 s (5 steps) to 97 s (9 steps) on 16 vCPUs (AMD EPYC), summing to 6.3 min.", "r²SCAN single point, 10 runs (99 atoms): from 44 s (16 k-points) to 1.7 min (9 k-points, spin-polarised) on 16 vCPUs (AMD EPYC), summing to 12 min.", "r²SCAN single point, 2 runs (11 atoms): 6 s (144 k-points) and 6 s (81 k-points) on 4 vCPUs (AMD EPYC).", "Together these used 5.3 vCPU-hours.", "Its runs, timed or not, include those on the perfect crystal."]}}